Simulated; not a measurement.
{"formula": "LiCa2PuS4", "space_group": "P2/m", "property": "relaxed structure and formation energy", "method": {"name": "r²SCAN", "program": "dft", "known_error": "On compounds of Pa to Cm in our tests, with or without rVV10, it missed over 50 measured formation enthalpies by 0.07 to 0.08 eV per atom and 147 volumes by 2.2% on average."}, "notes": ["A learned potential took the relaxation's first steps, and DFT finished it. No distortion of lower symmetry was looked for, except any that an order of spins or orbitals brings, so the crystal may be unstable against one.", "The values with spin–orbit coupling rest on a further run, with no atom moved and the spins started along c. All the others leave it out. With Pa to Cm we haven't tested the coupling's effect on the formation energy against measurement, and it can differ much between functionals and between programs.", "The hull is built from a list of measured and predicted phases of these elements, in the same method. Most of those were relaxed by a learned potential and then loosely by DFT, which in a few left the potential's cell as it was.", "In our tests the cohesive energies of Th to Cm missed by up to 1 eV per atom.", "The density takes Pu's mass number as 244.", "A label such as Ca1 counts that element's sites, in the structure's order.", "The formation energy is relative to bcc Li, fcc Ca, distorted δ-Pu (not its usual form, antiferromagnetic in r²SCAN, unlike the real metal) and orthorhombic S₈.", "Our list of phases has no other structure of this formula, so none was compared.", "A partly filled 5f shell has several states in r²SCAN, and a calculation can end in one that is up to 0.1 eV per atom above the lowest, with another gap and another ranking of the magnetic orders.", "The moments on plutonium are the spins alone, without the orbital moment, which opposes the spin and is usually as large or larger. The real moments on plutonium, and their order, may be quite different, or they may vanish. With five 5f electrons plutonium's real moment is about 1 μB at most, and with six it is zero, so a larger spin here doesn't mean a larger real moment.", "Plutonium has no stable isotope, so this crystal is radioactive.", "Its two gaps alone don't show whether spin–orbit coupling has inverted the bands.", "With spin–orbit coupling a gap in r²SCAN is usually too narrow, unless the bands are inverted, so it needn't be nearer the real one than the gap without.", "r²SCAN can choose the wrong magnetic order, or give one to a crystal that really has none."], "caution": "Some of these results are doubtful; see the notes after them.", "structure": {"cell": {"a": 6.824, "b": 4.041, "c": 6.891, "beta": 108.73}, "sites": [["Li", "1a", 0, 0, 0], ["Ca", "1f", 0, 0.5, 0.5], ["Ca", "1g", 0.5, 0, 0.5], ["Pu", "1e", 0.5, 0.5, 0], ["S", "2m", 0.2495, 0, 0.7566], ["S", "2n", 0.2527, 0.5, 0.2485]], "relaxed_in": "r²SCAN", "before_relaxation": {"source": "a calculated one from the Alexandria database", "space_group": "P2/m", "cell": {"a": 6.815, "b": 4.02, "c": 6.879, "beta": 108.98}, "sites": [["Li", "1a", 0, 0, 0], ["Ca", "1f", 0, 0.5, 0.5], ["Ca", "1g", 0.5, 0, 0.5], ["Pu", "1e", 0.5, 0.5, 0], ["S", "2m", 0.2527, 0, 0.7601], ["S", "2n", 0.2515, 0.5, 0.2453]]}}, "values": {"formation_energy_eV_per_atom": -2.156, "energy_above_hull_meV_per_atom": 35, "cohesive_energy_eV_per_atom": 4.76, "band_gap_eV": 0.68, "gap_is_direct": false, "least_direct_gap_eV": 0.73, "density_g_per_cm3": 4.24, "volume_Å3_per_atom": 22.5, "magnetic_order": "ferromagnetic", "kind_of_order_is_decided_in_this_method": false, "net_moment_μB_per_formula_unit": 5.0, "formation_energy_with_spin_orbit_eV_per_atom": -2.147, "band_gap_with_spin_orbit_eV": 0.41, "dimensions_of_bonding": 3, "is_polar": false, "nearest_neighbours_Å": {"Li–S": 2.75, "Pu–S": 2.76, "Ca–S": 2.81}, "neighbours": {"Li": "6 S (2 at 2.75 and 4 at 2.84 Å) [LiS₆ octahedron]", "Ca1": "6 S (2 at 2.81 and 4 at 2.86 Å) [CaS₆ octahedron]", "Ca2": "6 S (2 at 2.83 and 4 at 2.84 Å) [CaS₆ octahedron]", "Pu": "6 S (2 at 2.76 and 4 at 2.82 Å) [PuS₆ octahedron]", "S1": "1 Li at 2.75 Å, 2 Pu at 2.82 Å and 3 Ca (1 at 2.83 and 2 at 2.86 Å)", "S2": "1 Pu at 2.76 Å, 3 Ca (1 at 2.81 and 2 at 2.84 Å) and 2 Li at 2.84 Å"}, "shortest_distances_of_other_pairs_Å": {"Li–Pu": 3.97, "Ca–Ca": 3.97, "Li–Ca": 3.99, "Ca–Pu": 3.99}, "lowest_mixture_of_other_formulas": [{"formula": "CaS", "space_group": "Fm-3m", "share_of_atoms": 0.5, "formation_energy_eV_per_atom": -2.461, "structure_is_from": "the Materials Project"}, {"formula": "Pu2S3", "space_group": "Pnma", "share_of_atoms": 0.312, "formation_energy_eV_per_atom": -2.167, "structure_is_by_analogy": true}, {"formula": "Li2S", "space_group": "Fm-3m", "share_of_atoms": 0.188, "formation_energy_eV_per_atom": -1.511, "structure_is_from": "the Materials Project"}], "energy_above_that_mixture_meV_per_atom": 35}, "notes_on_the_results": {"notes": ["Through its 6 S, Li shares edges with 2 Li, 6 Ca and 4 Pu, and corners with 6 Ca. Through its 6 S, Ca1 shares edges with 4 Li, 6 Ca and 2 Pu, and corners with 6 Pu. Through its 6 S, Ca2 shares edges with 2 Li, 6 Ca and 4 Pu, and corners with 6 Li. Through its 6 S, Pu shares edges with 4 Li, 6 Ca and 2 Pu, and corners with 6 Ca.", "The magnetic order is undecided, since the lowest states are too close to rank with confidence.", "The gap depends on the order: in r²SCAN and on the same k-points, another state, with opposed spins and no net moment, has a gap that is 0.12 eV wider.", "The band gap is indirect, from Γ to the zone-boundary point k = (0, 0.5, 0.5). Both edges of the gap belong to the majority spin. The least direct gap within one spin lies at Γ. r²SCAN puts the filled 5f levels of plutonium too high and the empty ones too low, so the real gap may be much wider than r²SCAN's. Here k is in the reciprocal axes of the conventional cell."]}, "run_times": {"relaxation_and_ground_state": ["The learned potential PET-OMat, first guess at the structure, which DFT may not use (8 atoms): 13 s on 4 vCPUs (Intel Xeon).", "r²SCAN single point, 8 runs (8 atoms, spin-polarised): from 44 s (120 k-points, light settings) to 94 s (140 k-points, light settings) on 4 vCPUs (Intel Xeon), summing to 8.1 min.", "r²SCAN single point, 12 runs (spin-polarised): from 7 s (16 atoms, 60 k-points, light settings) to 41 s (16 atoms, 120 k-points) on 16 vCPUs, summing to 3.3 min.", "r²SCAN relaxation (8 atoms, 120 k-points, spin-polarised, 8 steps): 92 s on 16 vCPUs (Intel Xeon).", "r²SCAN single point with band energies, 2 runs (8 atoms, 240 k-points, spin-polarised): 25 s (bands at 37 k-points) and 59 s (bands at 217 k-points) on 16 vCPUs (Intel Xeon).", "r²SCAN single point with band energies (8 atoms, 60 k-points, bands at 15 k-points, spin-polarised): 45 s on 4 vCPUs (Intel Xeon).", "r²SCAN+SOC single point with band energies, 2 runs (8 atoms, 60 k-points): 1.9 min (bands at 15 k-points) and 3.3 min (with a search for the band edges over many further k-points) on 16 vCPUs (Intel Xeon).", "Together these used 3.7 vCPU-hours."]}}